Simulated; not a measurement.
{"formula": "CrFe", "space_group": "Cmme", "property": "orbital make-up of the electronic states", "method": {"name": "r²SCAN, with Löwdin's projections of the states", "program": "our DFT code", "known_error": "In our tests on 61 crystals, our DFT code and VASP agreed within 0.05 eV on a centre and 1 point on a share nine times in ten, but another choice of orbitals often changes a share by 10 to 60% of itself, and typically moves a centre by 0.1 eV, or by 0.3 for an early metal's d and 0.7 for a metal's p."}, "notes": ["Our DFT code projects the states on free atoms' orbitals, made orthogonal by Löwdin's method, and our own script averages over energy, so counts and shares are approximate.", "A shell's centre is the mean energy of the middle 80% of its filled states, over all its element's atoms, and its marks are the means around their 10% and 90% points. Its count includes its share of the bonds, so a formally empty shell has one too.", "Energies are from the Fermi level, and states are counted down to −12 eV, or −17 for Cr 3d. A shell may have gaps between its marks, so its centre is a mean and needn't be a level. Weight in a distant band can pull a mark far out, and the centre too.", "Densities of states are of both spins, and are converged to about 5%, except beside narrow peaks and in dips. Those at the Fermi level are averaged over about 0.1 eV, so beside a steep edge they take in its tail.", "The rest of the states lies in shells that aren't named, such as most elements' outer s, or in no orbital, as between the atoms. Most metals' empty p shells aren't projected on, so their neighbours' counts and shares take in part of that weight.", "The remaining notes are on the crystal's structure and ground state.", "r²SCAN puts the magnetic metals Cr, Fe and Co too low in energy beside many of their compounds, so one that has been made can seem unstable, most of all where that element is among its competing phases.", "r²SCAN can give a metal moments that are too large, or that the real one lacks, and can choose the wrong order."], "caution": "The crystal's structure or ground state is in some doubt; see the notes after the results.", "values": {"filled_shells": {"Cr 3d": {"electrons_per_atom": 5.2, "centre_eV": -2.33, "lower_mark_eV": -4.2, "upper_mark_eV": -0.7}, "Fe 3d": {"electrons_per_atom": 6.8, "centre_eV": -2.6, "lower_mark_eV": -4.7, "upper_mark_eV": -0.9}}, "states_at_the_fermi_level_per_eV_per_atom": 0.67, "mean_states_per_eV_per_atom_in_ranges_from_the_fermi_level": {"−1.5 to 0 eV": 1.1, "−0.3 to 0 eV": 0.66, "0 to 0.3 eV": 0.69, "0 to 1.5 eV": 1.1}, "shares_at_the_fermi_level_percent": {"Cr 3d": 54, "Fe 3d": 32, "the rest": 14}, "states_at_the_fermi_level_per_eV_per_atom_of_its_element": {"Cr 3d": 0.73, "Fe 3d": 0.43}}, "structure": {"cell": {"a": 2.864, "b": 3.963, "c": 8.035}, "sites": [["Cr", "4g", 0, 0.25, 0.1229], ["Fe", "4g", 0, 0.25, 0.6252]], "relaxed_in": "r²SCAN", "starting_structure": "a calculated one from the Alexandria database"}, "ground_state": {"method": "r²SCAN", "program": "our DFT code", "energy_above_hull_meV_per_atom": 192, "magnetic_order": "antiferromagnetic", "kind_of_order_is_decided_in_this_method": false}, "notes_on_the_results": {"notes": ["Within 1.5 eV of the Fermi level the density of states, per eV and atom and averaged over about 0.1 eV, is highest (1.82) at the lower end of that range. Within 1.5 eV of the Fermi level it is lowest (0.64) at −0.10 eV.", "The remaining notes are on the crystal's structure and ground state.", "The magnetic order is undecided, since the lowest states are too close to rank with confidence."]}, "run_times": {"this_property": ["Our DFT code, r²SCAN single point with density of states (8 atoms, 675 k-points, 3,136-point k-mesh for the density of states, spin-polarised): 31 s on 16 vCPUs (AMD EPYC)."]}}